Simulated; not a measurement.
{"formula": "PdGa", "space_group": "P2_13", "property": "relaxed structure and ground state", "method": {"name": "BEEF-vdW", "program": "VASP 6.6.1", "in_general": "The crystal is relaxed with density functional theory in VASP, a plane-wave PAW code, using BEEF-vdW, a nonlocal van der Waals functional that was trained on molecules, solids and surfaces, with spin. DFT starts from a learned potential's guess (PET-MAD or PET-OMat) where that lies near the starting structure, and from the starting structure too where the guess goes far. A few collinear magnetic orders are tried wherever a moment survives, and the relaxation keeps the starting symmetry unless such an order lowers it. All this is at 0 K, for perfectly ordered crystals, without zero-point energy, spin–orbit coupling or a Hubbard U. VASP gives the energies, forces and stresses, and our own optimiser moves the atoms and the cell, with the stress corrected for the finite cutoff."}, "structure": {"cell": {"a": 5.006}, "sites": [["Pd", "4a", 0.3587, 0.3587, 0.3587], ["Ga", "4a", 0.6567, 0.6567, 0.6567]], "relaxed_in": "BEEF-vdW", "starting_structure": "a measured one from the Crystallography Open Database", "before_relaxation": {"space_group": "P2_13", "cell": {"a": 4.897}, "sites": [["Pd", "4a", 0.3576, 0.3576, 0.3576], ["Ga", "4a", 0.657, 0.657, 0.657]]}}, "values": {"volume_Å3_per_atom": 15.68, "density_g_per_cm3": 9.33, "formation_energy_eV_per_atom": -0.606, "band_gap_eV": 0.0, "magnetic_order": "none"}, "measured": ["Measured at 295 K: a = 4.897 Å (Armbrüster et al., Zeitschrift für Kristallographie - New Crystal Structures 225, 617, 2010; COD 8103055). The relaxed volume is 6.8% larger. In the measured cell, the relaxed fractional coordinates put every atom within 0.01 Å of its measured place."], "notes_on_the_results": {"notes": ["Relaxed PdGa: space group P2_13, 8 atoms in the primitive cell, 15.68 Å³ per atom, 9.33 g/cm³", "Neighbours: Pd has 7 Ga (1 at 2.58, 3 at 2.63 and 3 at 2.77 Å) and 6 Pd at 3.07 Å. Ga has 7 Pd (1 at 2.58, 3 at 2.63 and 3 at 2.77 Å) and 6 Ga at 3.10 Å.", "Formation energy: −0.606 eV per atom, from fcc Pd (space group Fm-3m, ferromagnetic in BEEF-vdW, unlike the real metal) and α-Ga (space group Cmce).", "Magnetism: no moments. No lower state came from starting with parallel spins.", "Band gap (BEEF-vdW): none, so it is a metal. The density of states at the Fermi level, averaged over about 0.1 eV, is 0.34 per eV per atom."]}, "run_times": {"this_calculation": ["VASP, BEEF-vdW single point, 4 runs (8 atoms): from 32 s (250 k-points, light settings) to 51 s (432 k-points) on 16 vCPUs, summing to 2.8 min.", "The learned potential PET-OMat, finite-difference Hessian to precondition DFT's relaxation (8 atoms): 9 s on 4 vCPUs (AMD EPYC).", "VASP, BEEF-vdW relaxation (8 atoms, 250 k-points, 3 steps): 1.9 min on 16 vCPUs (Intel Xeon).", "VASP, BEEF-vdW single point with band energies (8 atoms, 432 k-points, bands at 60 k-points): 3.1 min on 16 vCPUs (AMD EPYC).", "Together these used 2.1 vCPU-hours."]}}